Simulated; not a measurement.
{"subject": "Diffusion of Ti in place of Cu, with one Cu vacancy, along the Σ5 (310)[001] symmetric tilt boundary of CuAl2 (θ phase)", "series": ["Vacancies, alone or with a guest, diffusing along the Σ5 (310)[001] symmetric tilt boundary of CuAl2 (θ phase), in which the moving element changes", "Diffusion of Ti in place of Cu, with one Cu vacancy, along grain boundaries of CuAl2 (θ phase), in which the boundary changes"], "method": "Plane-wave PAW r²SCAN, at a cutoff of 450 eV, with no spin–orbit coupling, zero-point energy, tunnelling or entropy. The periodic cell has 168 sites and one defect, 9.6 Å from its images. Its size is fixed, as are the atoms at its second boundary, 13.4 Å away. The perfect crystal's cell has 96 sites, and meshes that are about as dense. A learned potential proposed the defect's forms and the hops between them, some of several atoms at once, within about 4.5 Å of the boundary. An optimiser of ours then relaxed on r²SCAN's forces the forms that might be lowest, and the forms and saddles of the lowest routes, aiming at 0.03 eV/Å, on 4 k-points and with a Gaussian smearing of 0.25 eV. It passed by those of the host's hops that the potential, corrected by the case's DFT results, put about 0.3 eV or more under their route's top. For some lesser hop it found only a path that stays under the route's top, and no saddle. Hops in which atoms pass from site to site in a ring round the cell, or that take an antisite about half its width from the rest of the defect, were left out. Each relaxed hop was traced from end to end, in steps that move no atom by more than about 1 Å, so a short one may have no points but its ends and its top. No frequencies were calculated. Each energy is a single point on 23 k-points, with a search for lower electronic states, extrapolated from a smearing of 0.15 eV. There the program solves a few k-points and interpolates to the rest, and the search's trials take a coarser mesh. The other methods are such single points on r²SCAN's deciding structures, on 23 k-points, scaled to their own volume of CuAl2: PBEsol (360 eV, lengths × 1.0011) and RPBE (360 eV, lengths × 1.0199). Lengths, charges and moments are r²SCAN's. A route is a chain of hops that carries Ti on without end, at least partly along the named direction, and its migration barrier is its highest point over that defect's lowest form. A guest and its vacancy or extra atom travel together, within about half the cell's width, so routes on which they part are left out. Of the host's atoms only Cu was sent from site to site, so forms and routes with antisites weren't sought, though any that turned up count. They could raise or lower the barrier. Each migration barrier counts from the lowest state in its own cell, so where the boundary binds the mover it can have a higher one than the crystal and still carry more.", "known_errors": "In random cases without a gap, a second search, twice as hard and on another potential, changed the easiest direction's value by 0.03 eV on average (2% of the mean value), and by over 0.1 eV in 4 of 32, and the other direction's by 0.02 eV on average (1% of the mean value), and by over 0.1 eV in 3 of 32. In tests, mostly of metals' grain boundaries, a new search in a cell of about twice the area changed the easiest direction's value by 0.15 eV on average (8% of the mean value), and by over 0.1 eV in 7 of 12, and the other direction's by 0.13 eV on average (6% of the mean value), and by over 0.1 eV in 3 of 11. One ordered boundary or interface at 0 K isn't a real one, which is more disordered and has many routes. ", "lab_check": "Too few measurements could be compared to pass or fail our migration barriers in conducting compounds. The mean error of r²SCAN was 1.56 eV for 3 loosely measured activation energies of guests in films of TiN (205% of their size, with all of ours too high). Such measurements disagree widely, and a film may have open gaps between its grains.", "clean_boundary": {"method": "r²SCAN", "crystal": "θ phase", "sigma": 5, "disorientation_deg": 36.87, "energy_J_m2": 0.273, "excess_volume_A": 0.07, "work_of_separation_J_m2": 2.49, "roomiest_hole_radius_A": 1.96, "roomiest_hole_radius_in_the_bulk_A": 1.85, "repeat_in_coincidence_cells": 1, "found_by": "A search of 829 trials on interatomic potentials, ranked by the learned PET-MAD, varied the grains' slide, the boundary's number of atoms and its repeat, at the crystal's composition. r²SCAN relaxed the lowest candidates, and this is the lowest of those that ended soundly, or the simplest that ties with it."}, "doubts": ["At the boundary a lone Cu vacancy's lowest route passes through antisites in r²SCAN. Those weren't sought systematically beside the guest, so the guest's barrier may be too high, and its values don't compare with that vacancy's.", "Some of these results are doubtful; see the notes after them."], "in_the_perfect_crystal": [{"defect": "Ti in place of Cu, with one Cu vacancy", "searched": {"PET-MAD": {"starts": 111, "forms": 36, "paths": 188}, "r²SCAN": {"forms": 8, "paths": 2}}, "forms": [{"form": "A", "Ti": {"neighbours_A": {"Al": [2.82, 2.82, 2.84, 2.84, 2.94, 2.94, 2.96, 2.96], "Cu": [3.18, 3.18, 3.19, 3.19, 3.23, 3.23]}, "next_atom_beyond_those_A": 3.61, "Voronoi_volume_A3": 19.1, "from_the_nearest_Cu_site_A": 3.22, "Bader_charge_e": 1.16, "moment_muB": 0.0}, "antisites": ["Al on Cu, 2.6 Å from the empty site", "Al on Cu, 4.2 Å from the empty site"], "atoms_between_sites": ["Ti"], "element_of_the_empty_site": "Al", "emptiest_Cu_site_before_it_was_emptied": {"neighbours_A": {"Cu": [2.4, 2.4], "Al": [2.56, 2.56, 2.56, 2.56, 2.56, 2.56, 2.56, 2.56]}, "next_atom_beyond_those_A": 4.24, "Voronoi_volume_A3": 12.1}, "nearest_atom_to_that_site_now_A": 0.3, "Ti_to_that_A": 3.23, "host_atoms_well_off_their_sites": 2, "over_the_lowest_form_eV": {"r²SCAN": 0.0}}, {"form": "B", "Ti": {"neighbours_A": {"Al": [2.81, 2.82, 2.85, 2.85, 2.94, 2.95, 2.97, 2.97], "Cu": [3.18, 3.18, 3.19, 3.21, 3.21, 3.21]}, "next_atom_beyond_those_A": 3.61, "Voronoi_volume_A3": 19.1, "from_the_nearest_Cu_site_A": 3.22, "Bader_charge_e": 1.17, "moment_muB": -0.0}, "antisites": ["Al on Cu, 2.6 Å from the empty site", "Al on Cu, 4.2 Å from the empty site"], "atoms_between_sites": ["Ti"], "element_of_the_empty_site": "Al", "emptiest_Cu_site_before_it_was_emptied": {"neighbours_A": {"Cu": [2.4, 2.4], "Al": [2.56, 2.56, 2.56, 2.56, 2.56, 2.56, 2.56, 2.56]}, "next_atom_beyond_those_A": 4.24, "Voronoi_volume_A3": 12.1}, "nearest_atom_to_that_site_now_A": 0.29, "Ti_to_that_A": 3.23, "host_atoms_well_off_their_sites": 2, "over_the_lowest_form_eV": {"r²SCAN": 0.0}}, {"form": "C", "Ti": {"neighbours_A": {"Al": [2.65, 2.74, 2.86, 2.87, 2.89, 2.91, 2.98, 3.03, 3.08, 3.19], "Cu": [2.81, 2.82, 2.86]}, "next_atom_beyond_those_A": 3.65, "Voronoi_volume_A3": 16.9, "from_the_nearest_Cu_site_A": 2.78, "moment_muB": -0.0}, "antisites": ["Al on Cu, 6.5 Å from the empty site", "Ti on Al, 4.2 Å from the empty site"], "element_of_the_empty_site": "Cu", "emptiest_Cu_site_before_it_was_emptied": {"neighbours_A": {"Cu": [2.4, 2.4], "Al": [2.56, 2.56, 2.56, 2.56, 2.56, 2.56, 2.56, 2.56]}, "next_atom_beyond_those_A": 4.24, "Voronoi_volume_A3": 12.1}, "nearest_atom_to_that_site_now_A": 0.04, "Ti_to_that_A": 2.78, "host_atoms_well_off_their_sites": 1, "over_the_lowest_form_eV": {"r²SCAN": 0.01}}, {"form": "D", "Ti": {"neighbours_A": {"Al": [2.66, 2.75, 2.85, 2.87, 2.87, 2.88, 2.95, 3.02, 3.03, 3.08], "Cu": [2.77, 2.86]}, "next_atom_beyond_those_A": 3.7, "Voronoi_volume_A3": 17.1, "from_the_nearest_Cu_site_A": 2.82, "moment_muB": 0.0}, "antisites": ["Al on Cu, 4.2 Å from the empty site", "Ti on Al, 2.6 Å from the empty site"], "element_of_the_empty_site": "Cu", "emptiest_Cu_site_before_it_was_emptied": {"neighbours_A": {"Cu": [2.4, 2.4], "Al": [2.56, 2.56, 2.56, 2.56, 2.56, 2.56, 2.56, 2.56]}, "next_atom_beyond_those_A": 4.24, "Voronoi_volume_A3": 12.1}, "nearest_atom_to_that_site_now_A": 0.09, "Ti_to_that_A": 2.83, "host_atoms_well_off_their_sites": 1, "over_the_lowest_form_eV": {"r²SCAN": 0.27}}, {"form": "E", "Ti": {"neighbours_A": {"Cu": [2.42, 2.42], "Al": [2.62, 2.62, 2.64, 2.65, 2.67, 2.68, 2.7, 2.71]}, "next_atom_beyond_those_A": 4.12, "Voronoi_volume_A3": 13.4, "from_the_nearest_Cu_site_A": 0.16, "Bader_charge_e": 0.7, "moment_muB": 0.0}, "emptiest_Cu_site_before_it_was_emptied": {"neighbours_A": {"Cu": [2.4, 2.4], "Al": [2.56, 2.56, 2.56, 2.56, 2.56, 2.56, 2.56, 2.56]}, "next_atom_beyond_those_A": 4.24, "Voronoi_volume_A3": 12.1}, "nearest_atom_to_that_site_now_A": 2.36, "Ti_to_that_A": 4.09, "over_the_lowest_form_eV": {"r²SCAN": 1.0}}], "main_hops": [{"hop": 1, "between_forms": ["D", "E"], "atoms_that_move_A": [["Ti", 2.69], ["Al", 2.29]], "Ti_at_the_top": {"neighbours_A": {"Cu": [2.42, 2.56], "Al": [2.63, 2.65, 2.65, 2.66, 2.66, 2.81, 2.85, 2.88]}, "next_atom_beyond_those_A": 3.5, "Voronoi_volume_A3": 14.7, "Bader_charge_e": 0.85, "moment_muB": 0.0}, "top_over_its_two_ends_eV": {"r²SCAN": [0.94, 0.21]}, "top_over_the_lowest_form_eV": {"r²SCAN": 1.2}}], "lowest_route_in_any_direction": {"hops_in_a_repeat": 14, "repeat_A": 4.8, "highest_hop": 1, "migration_barrier_eV": {"r²SCAN": 1.2, "PBEsol": 0.84, "RPBE": 0.93}}}], "at_the_boundary": [{"defect": "Ti in place of Cu, with one Cu vacancy", "searched": {"PET-MAD": {"starts": 496, "forms": 385, "paths": 858}, "r²SCAN": {"forms": 49, "paths": 22, "further_tops_looked_at": 49}}, "forms": [{"form": "A", "Ti": {"height_A": 1.36, "neighbours_A": {"Al": [2.63, 2.81, 2.82, 2.83, 2.84, 2.85, 3.03, 3.16, 3.21, 3.25], "Cu": [2.83, 2.84, 3.09, 3.1]}, "next_atom_beyond_those_A": 3.42, "Voronoi_volume_A3": 17.2, "from_the_nearest_Cu_site_A": 2.74, "moment_muB": 0.0}, "antisites": ["Al on Cu, 2.4 Å from the empty site", "Al on Cu, 2.4 Å from the empty site"], "atoms_between_sites": ["Al", "Ti"], "element_of_the_empty_site": "Al", "emptiest_Cu_site_before_it_was_emptied": {"height_A": 1.99, "neighbours_A": {"Cu": [2.35, 2.45], "Al": [2.38, 2.52, 2.53, 2.54, 2.54, 2.56, 2.67, 2.83]}, "next_atom_beyond_those_A": 3.97, "Voronoi_volume_A3": 12.3}, "nearest_atom_to_that_site_now_A": 0.55, "Ti_to_that_A": 5.83, "host_atoms_well_off_their_sites": 2, "over_the_lowest_form_eV": {"r²SCAN": 0.0}}, {"form": "B", "Ti": {"height_A": 0.1, "neighbours_A": {"Cu": [2.81, 2.85, 2.86, 2.92], "Al": [2.82, 2.86, 2.87, 2.87, 2.96, 3.0, 3.02, 3.27, 3.28, 3.38, 3.41, 3.43]}, "next_atom_beyond_those_A": 3.66, "Voronoi_volume_A3": 17.6, "from_the_nearest_Cu_site_A": 2.76, "moment_muB": 0.0}, "antisites": ["Ti on Al, 4.4 Å from the empty site"], "atoms_between_sites": ["Al"], "element_of_the_empty_site": "Cu", "emptiest_Cu_site_before_it_was_emptied": {"height_A": 1.99, "neighbours_A": {"Cu": [2.35, 2.45], "Al": [2.38, 2.52, 2.53, 2.54, 2.54, 2.56, 2.67, 2.83]}, "next_atom_beyond_those_A": 3.97, "Voronoi_volume_A3": 12.3}, "nearest_atom_to_that_site_now_A": 1.28, "Ti_to_that_A": 4.38, "host_atoms_well_off_their_sites": 1, "over_the_lowest_form_eV": {"r²SCAN": 0.08}}, {"form": "C", "Ti": {"height_A": 0.1, "neighbours_A": {"Al": [2.66, 2.7, 2.77, 2.84, 2.89, 2.91, 3.12, 3.14, 3.23, 3.34], "Cu": [2.83, 2.93, 2.95]}, "next_atom_beyond_those_A": 3.37, "Voronoi_volume_A3": 17.4, "from_the_nearest_Cu_site_A": 2.85, "Bader_charge_e": 1.03, "moment_muB": 0.0}, "antisites": ["Al on Cu, 6.2 Å from the empty site", "Ti on Al, 2.8 Å from the empty site"], "element_of_the_empty_site": "Cu", "emptiest_Cu_site_before_it_was_emptied": {"height_A": 1.99, "neighbours_A": {"Cu": [2.35, 2.45], "Al": [2.38, 2.52, 2.53, 2.54, 2.54, 2.56, 2.67, 2.83]}, "next_atom_beyond_those_A": 3.97, "Voronoi_volume_A3": 12.3}, "nearest_atom_to_that_site_now_A": 0.09, "Ti_to_that_A": 4.52, "host_atoms_well_off_their_sites": 1, "over_the_lowest_form_eV": {"r²SCAN": 0.54}}, {"form": "D", "Ti": {"height_A": 0.04, "neighbours_A": {"Cu": [2.5, 2.52, 2.52], "Al": [2.59, 2.7, 2.75, 2.76, 2.79, 2.79, 3.0]}, "next_atom_beyond_those_A": 3.22, "Voronoi_volume_A3": 14.7, "from_the_nearest_Cu_site_A": 2.34, "moment_muB": -0.0}, "antisites": ["Al on Cu, 6.2 Å from the empty site", "Ti on Al, 4.1 Å from the empty site"], "element_of_the_empty_site": "Cu", "emptiest_Cu_site_before_it_was_emptied": {"height_A": 1.99, "neighbours_A": {"Cu": [2.35, 2.45], "Al": [2.38, 2.52, 2.53, 2.54, 2.54, 2.56, 2.67, 2.83]}, "next_atom_beyond_those_A": 3.97, "Voronoi_volume_A3": 12.3}, "nearest_atom_to_that_site_now_A": 0.08, "Ti_to_that_A": 2.56, "host_atoms_well_off_their_sites": 1, "over_the_lowest_form_eV": {"r²SCAN": 1.25}}, {"form": "E", "Ti": {"height_A": 2.86, "neighbours_A": {"Cu": [2.48, 2.82], "Al": [2.63, 2.64, 2.73, 2.73, 2.9, 2.97, 2.99, 3.19]}, "next_atom_beyond_those_A": 3.25, "Voronoi_volume_A3": 16.9, "from_the_nearest_Cu_site_A": 1.06, "moment_muB": 0.0}, "emptiest_Cu_site_before_it_was_emptied": {"height_A": 0.0, "neighbours_A": {"Cu": [2.39, 2.41], "Al": [2.53, 2.53, 2.54, 2.57, 2.57, 2.6, 2.6, 2.63]}, "next_atom_beyond_those_A": 4.19, "Voronoi_volume_A3": 12.3}, "nearest_atom_to_that_site_now_A": 2.17, "Ti_to_that_A": 3.32, "host_atoms_well_off_their_sites": 2, "over_the_lowest_form_eV": {"r²SCAN": 1.97}}, {"form": "F", "Ti": {"height_A": 3.18, "neighbours_A": {"Cu": [2.59, 2.83], "Al": [2.61, 2.71, 2.75, 2.76, 2.79, 2.87, 2.93, 3.11]}, "next_atom_beyond_those_A": 3.29, "Voronoi_volume_A3": 16.8, "from_the_nearest_Cu_site_A": 0.81, "moment_muB": -0.0}, "emptiest_Cu_site_before_it_was_emptied": {"height_A": 3.79, "neighbours_A": {"Cu": [2.39, 2.41], "Al": [2.52, 2.55, 2.56, 2.56, 2.56, 2.57, 2.57, 2.58]}, "next_atom_beyond_those_A": 3.99, "Voronoi_volume_A3": 12.2}, "nearest_atom_to_that_site_now_A": 1.99, "Ti_to_that_A": 1.99, "host_atoms_well_off_their_sites": 3, "over_the_lowest_form_eV": {"r²SCAN": 2.07}}], "main_hops": [{"hop": 1, "between_forms": ["one that isn't listed", "C"], "atoms_that_move_A": [["Cu", 2.43]], "Cu_at_the_top": {"height_A": 2.38, "neighbours_A": {"Al": [2.3, 2.32, 2.4, 2.4]}, "next_atom_beyond_those_A": 2.79, "Voronoi_volume_A3": 14.9, "moment_muB": -0.0}, "top_over_the_lowest_form_eV": {"r²SCAN": 1.76}}, {"hop": 2, "between_forms": ["D", "C"], "atoms_that_move_A": [["Al", 2.79], ["Ti", 2.55]], "Ti_at_the_top": {"height_A": 1.13, "neighbours_A": {"Al": [2.54, 2.58, 2.71, 2.75, 2.75, 2.81, 2.91, 3.02, 3.17], "Cu": [2.79, 2.87, 3.15, 3.3]}, "next_atom_beyond_those_A": 3.74, "Voronoi_volume_A3": 15.9, "moment_muB": 0.0}, "top_over_its_two_ends_eV": {"r²SCAN": [0.55, 1.26]}, "top_over_the_lowest_form_eV": {"r²SCAN": 1.8}}, {"hop": 3, "between_forms": ["one that isn't listed", "one that isn't listed"], "atoms_that_move_A": [["Cu", 2.55], ["Al", 1.2]], "Cu_at_the_top": {"height_A": 1.88, "neighbours_A": {"Al": [2.24, 2.3, 2.47, 2.55, 2.72, 2.74], "Ti": [2.5]}, "next_atom_beyond_those_A": 3.24, "Voronoi_volume_A3": 14.5, "moment_muB": 0.0}, "top_over_the_lowest_form_eV": {"r²SCAN": 3.12}}, {"hop": 4, "between_forms": ["F", "E"], "atoms_that_move_A": [["Cu", 3.64], ["Ti", 1.55]], "Ti_at_the_top": {"height_A": 3.3, "neighbours_A": {"Cu": [2.45, 2.59], "Al": [2.62, 2.62, 2.63, 2.74, 2.75, 2.79, 2.83, 2.9]}, "next_atom_beyond_those_A": 3.27, "Voronoi_volume_A3": 15.0, "moment_muB": -0.0}, "top_over_its_two_ends_eV": {"r²SCAN": [1.09, 1.18]}, "top_over_the_lowest_form_eV": {"r²SCAN": 3.15}}], "lowest_route_along_[001]": {"hops_in_a_repeat": 10, "repeat_A": {"[001]": 4.8, "[1-30]": 0.0}, "highest_hop": 2, "migration_barrier_eV": {"r²SCAN": 1.8, "PBEsol": 1.71, "RPBE": 1.47}}, "lowest_route_along_[1-30]": {"hops_in_a_repeat": 25, "repeat_A": {"[001]": 2.4, "[1-30]": 9.49}, "highest_hop": 4, "migration_barrier_eV": {"r²SCAN": 3.15, "PBEsol": 2.94, "RPBE": 2.62}}}], "result": {"in the perfect crystal": {"migration_barrier_eV": {"r²SCAN": 1.2, "PBEsol": 0.84, "RPBE": 0.93}}, "along [001]": {"migration_barrier_eV": {"r²SCAN": 1.8, "PBEsol": 1.71, "RPBE": 1.47}}, "along [1-30]": {"migration_barrier_eV": {"r²SCAN": 3.15, "PBEsol": 2.94, "RPBE": 2.62}}, "segregation_energy_eV_negative_if_bound": {"r²SCAN": -0.82, "PBEsol": -0.89, "RPBE": -0.75}, "easiest_top_over_the_lowest_state_in_the_perfect_crystal_eV": {"r²SCAN": 0.98, "PBEsol": 0.82, "RPBE": 0.72}, "easiest_direction_less_the_perfect_crystal_eV": {"r²SCAN": 0.6, "PBEsol": 0.87, "RPBE": 0.54}, "agreement": "The methods agree on the sign. In r²SCAN, PBEsol and RPBE the migration barrier is higher along the boundary. They span 0.33 eV, or 38% of the largest.", "with_the_segregation_energy_counted": {"about": "That difference plus the segregation energy is the change in the activation energy of the flux that this defect carries, while it's dilute and in equilibrium with the perfect crystal. A strongly bound one soon fills its sites, and then gains less. Another defect may carry more.", "easiest_direction_less_the_perfect_crystal_eV": {"r²SCAN": -0.22, "PBEsol": -0.02, "RPBE": -0.21}, "agreement": "In r²SCAN and RPBE that flux has a lower activation energy along the boundary. In PBEsol the difference is within 0.05 eV of zero. They span 0.20 eV, or 91% of the largest."}, "log10_rates": {"about": "The common logarithm of (kT/h) exp(−E/kT), per second, with that migration barrier as E. The prefactor is assumed, and entropies and correlation are left out, so it may be off by a few powers of ten. It's for a defect that is already there.", "at_100_C": {"easiest direction": {"r²SCAN": -11.4, "PBEsol": -10.2, "RPBE": -7.0, "spread": 4.4}, "perfect crystal": {"r²SCAN": -3.3, "PBEsol": 1.5, "RPBE": 0.3, "spread": 4.8}}, "at_400_C": {"easiest direction": {"r²SCAN": -0.3, "PBEsol": 0.3, "RPBE": 2.1, "spread": 2.4}, "perfect crystal": {"r²SCAN": 4.2, "PBEsol": 6.9, "RPBE": 6.2, "spread": 2.7}}}}, "structures": {"of": "Ti in place of Cu, with one Cu vacancy, at the boundary, relaxed in r²SCAN", "cell_A": [[9.5995, 0.0, 0.0], [-2.3999, 9.4891, 0.0], [0.0, 0.0, 26.7024]], "boundary_at_z_A": 13.35, "symbols": "Al Al Al Al Al Al Al Al Al Al Al Al Al Al Al Al Cu Cu Cu Cu Cu Cu Cu Cu Cu Cu Cu Cu Al Al Al Al Al Al Al Al Al Al Al Al Al Al Al Al Al Al Al Al Al Al Al Al Al Al Al Al Al Al Al Al Al Al Al Al Al Al Al Al Al Al Al Al Al Al Al Al Al Al Al Al Al Al Al Al Al Al Al Al Al Al Al Al Al Al Al Al Al Al Al Al Al Al Al Al Al Al Al Al Al Al Al Al Al Al Al Al Al Al Al Al Al Al Al Al Cu Cu Cu Cu Cu Cu Cu Cu Cu Cu Cu Cu Cu Cu Cu Cu Cu Cu Cu Cu Cu Cu Cu Cu Cu Cu Cu Cu Cu Cu Cu Cu Cu Cu Cu Cu Cu Cu Cu Cu Cu Cu Ti", "lowest_form_A": [[4.8, 6.38, 0.0], [4.8, 3.39, 0.0], [2.4, 5.23, 0.0], [2.4, 8.3, 0.0], [4.8, 8.8, 1.51], [2.4, 2.55, 1.64], [2.4, 2.55, 25.06], [4.8, 8.8, 25.19], [9.6, 6.38, 0.0], [9.6, 3.39, 0.0], [7.2, 5.23, 0.0], [7.2, 8.3, 0.0], [9.6, 8.8, 1.51], [7.2, 2.55, 1.64], [7.2, 2.55, 25.06], [9.6, 8.8, 25.19], [1.2, 1.06, 0.0], [3.6, 1.06, 0.0], [5.97, 4.74, 1.99], [3.63, 4.74, 1.99], [3.63, 4.74, 24.72], [5.97, 4.74, 24.72], [6.0, 1.06, 0.0], [8.4, 1.06, 0.0], [10.77, 4.74, 1.99], [8.43, 4.74, 1.99], [8.43, 4.74, 24.72], [10.77, 4.74, 24.72], [4.8, 0.74, 2.24], [2.41, 6.95, 2.27], [4.81, 3.12, 3.52], [4.8, 6.31, 3.61], [2.42, 1.32, 4.08], [2.41, 4.51, 4.21], [2.4, 6.95, 5.37], [4.81, 0.6, 5.46], [4.81, 5.09, 6.0], [4.81, 8.31, 6.04], [2.41, 1.22, 7.29], [2.41, 4.42, 7.37], [2.41, 8.9, 7.88], [4.82, 2.56, 7.97], [4.81, 5.02, 9.11], [4.82, 8.21, 9.23], [2.43, 3.24, 9.75], [2.43, 6.38, 9.82], [4.83, 2.52, 10.97], [2.38, 8.76, 11.09], [4.78, 7.07, 11.68], [2.38, 0.69, 11.83], [2.38, 3.03, 13.76], [2.26, 6.22, 13.55], [5.92, 4.47, 14.8], [4.7, 1.22, 13.31], [2.34, 0.55, 14.97], [3.62, 4.63, 11.9], [2.49, 8.88, 15.57], [4.6, 2.4, 15.68], [2.35, 6.4, 16.8], [2.33, 3.17, 16.96], [4.73, 8.17, 17.42], [4.73, 5.0, 17.5], [4.74, 2.56, 18.74], [2.34, 8.86, 18.84], [2.35, 4.38, 19.32], [2.34, 1.17, 19.45], [4.76, 8.26, 20.65], [4.74, 5.07, 20.69], [4.77, 0.59, 21.25], [2.36, 6.92, 21.32], [2.38, 4.49, 22.49], [2.37, 1.3, 22.62], [4.79, 6.3, 23.08], [4.78, 3.12, 23.19], [2.39, 6.94, 24.43], [4.8, 0.73, 24.46], [9.6, 0.74, 2.24], [7.2, 6.95, 2.27], [9.61, 3.12, 3.52], [9.6, 6.31, 3.61], [7.22, 1.32, 4.08], [7.21, 4.5, 4.21], [7.21, 6.95, 5.36], [9.61, 0.62, 5.46], [9.62, 5.1, 6.0], [9.61, 8.31, 6.05], [7.23, 1.22, 7.29], [7.21, 4.43, 7.34], [7.21, 8.92, 7.89], [9.62, 2.6, 7.97], [9.62, 5.05, 9.14], [9.6, 8.2, 9.27], [7.2, 3.23, 9.72], [7.19, 6.43, 9.81], [9.64, 2.61, 11.03], [7.18, 8.79, 11.09], [9.61, 6.99, 11.7], [7.16, 0.64, 11.82], [7.02, 3.21, 12.67], [7.2, 6.22, 13.18], [9.51, 4.11, 13.35], [9.6, 1.23, 13.35], [7.13, -2.52, 14.94], [9.47, 6.92, 14.99], [6.98, 8.87, 15.58], [9.56, 2.52, 15.71], [7.11, 6.38, 16.83], [7.1, 3.18, 17.03], [9.53, 8.14, 17.42], [9.51, 4.98, 17.56], [9.54, 2.53, 18.76], [7.11, 8.86, 18.83], [7.15, 4.41, 19.38], [7.13, 1.18, 19.45], [9.56, 8.25, 20.66], [9.55, 5.07, 20.7], [9.57, 0.58, 21.24], [7.16, 6.93, 21.32], [7.18, 4.5, 22.5], [7.17, 1.3, 22.63], [9.6, 6.3, 23.08], [9.59, 3.11, 23.19], [7.19, 6.94, 24.43], [9.6, 0.72, 24.46], [6.0, 8.57, 3.79], [3.61, 8.57, 3.78], [1.22, 2.85, 5.73], [3.61, 2.85, 5.74], [3.61, 6.66, 7.6], [6.01, 6.68, 7.58], [3.59, 0.93, 9.53], [1.22, 0.96, 9.55], [1.28, 4.81, 11.4], [5.94, 8.53, 13.36], [3.56, 8.52, 13.34], [1.14, 4.73, 15.35], [3.57, 4.73, 15.24], [1.13, 0.89, 17.21], [3.51, 0.87, 17.24], [5.93, 6.63, 19.06], [3.53, 6.63, 19.07], [3.56, 2.82, 20.97], [1.16, 2.83, 20.97], [3.59, 8.55, 22.92], [5.98, 8.56, 22.92], [10.8, 8.57, 3.78], [8.41, 8.57, 3.79], [6.02, 2.84, 5.74], [8.41, 2.85, 5.74], [8.41, 6.69, 7.6], [10.81, 6.68, 7.61], [8.41, 0.97, 9.57], [6.02, 0.92, 9.53], [8.39, 4.82, 11.32], [5.93, 4.87, 11.33], [10.75, 8.46, 13.37], [8.35, 8.47, 13.35], [8.24, 4.71, 15.34], [5.93, 0.92, 17.21], [8.31, 0.92, 17.2], [10.74, 6.63, 19.06], [8.34, 6.65, 19.08], [8.36, 2.83, 20.99], [5.96, 2.84, 20.98], [8.39, 8.55, 22.91], [10.78, 8.56, 22.92], [7.12, 1.54, 14.71]], "top_of_the_easiest_route_A": [[4.8, 6.38, 0.0], [4.8, 3.39, 0.0], [2.4, 5.23, 0.0], [2.4, 8.3, 0.0], [4.8, 8.8, 1.51], [2.4, 2.55, 1.64], [2.4, 2.55, 25.06], [4.8, 8.8, 25.19], [9.6, 6.38, 0.0], [9.6, 3.39, 0.0], [7.2, 5.23, 0.0], [7.2, 8.3, 0.0], [9.6, 8.8, 1.51], [7.2, 2.55, 1.64], [7.2, 2.55, 25.06], [9.6, 8.8, 25.19], [1.2, 1.06, 0.0], [3.6, 1.06, 0.0], [5.97, 4.74, 1.99], [3.63, 4.74, 1.99], [3.63, 4.74, 24.72], [5.97, 4.74, 24.72], [6.0, 1.06, 0.0], [8.4, 1.06, 0.0], [10.77, 4.74, 1.99], [8.43, 4.74, 1.99], [8.43, 4.74, 24.72], [10.77, 4.74, 24.72], [4.8, 0.73, 2.24], [2.39, 6.95, 2.27], [4.78, 3.11, 3.52], [4.79, 6.3, 3.61], [2.38, 1.31, 4.08], [2.38, 4.5, 4.21], [2.36, 6.93, 5.37], [4.77, 0.58, 5.48], [4.75, 5.07, 5.99], [4.75, 8.28, 6.04], [2.35, 1.19, 7.29], [2.35, 4.39, 7.38], [2.34, 8.88, 7.9], [4.74, 2.54, 7.97], [4.71, 5.0, 9.14], [4.73, 8.1, 9.18], [2.3, 3.2, 9.75], [2.29, 6.28, 9.82], [4.64, 2.58, 11.02], [2.19, 8.67, 11.07], [4.76, 6.76, 11.82], [2.33, 0.8, 11.87], [1.09, 4.63, 11.85], [2.47, 6.18, 13.55], [4.95, 4.14, 13.39], [4.73, 1.21, 13.36], [2.38, 0.63, 14.93], [4.92, 6.79, 15.0], [2.39, 8.76, 15.62], [4.76, 2.61, 15.78], [2.42, 6.37, 16.86], [2.38, 3.22, 16.97], [4.79, 8.16, 17.41], [4.81, 5.04, 17.54], [4.79, 2.58, 18.73], [2.4, 8.9, 18.84], [2.41, 4.43, 19.33], [2.4, 1.2, 19.42], [4.8, 8.31, 20.66], [4.79, 5.1, 20.71], [4.8, 0.61, 21.25], [2.4, 6.95, 21.33], [2.41, 4.51, 22.49], [2.4, 1.32, 22.62], [4.8, 6.31, 23.09], [4.8, 3.12, 23.18], [2.4, 6.95, 24.43], [4.8, 0.74, 24.46], [9.59, 0.73, 2.24], [7.19, 6.95, 2.27], [9.59, 3.12, 3.52], [9.59, 6.3, 3.61], [7.17, 1.3, 4.07], [7.18, 4.49, 4.21], [7.16, 6.94, 5.35], [9.57, 0.59, 5.46], [9.56, 5.06, 5.99], [9.56, 8.3, 6.04], [7.13, 1.19, 7.3], [7.16, 4.42, 7.29], [7.14, 8.87, 7.86], [9.54, 2.54, 7.96], [9.53, 4.99, 9.12], [9.53, 8.17, 9.22], [7.14, 3.22, 9.63], [7.18, 6.32, 9.78], [9.52, 2.47, 11.02], [7.35, 8.67, 11.05], [9.48, 6.98, 11.72], [7.21, -0.16, 11.5], [7.1, 3.25, 14.58], [7.3, 5.92, 13.38], [11.99, 3.11, 13.68], [9.49, 1.19, 13.34], [7.19, 0.56, 14.85], [9.6, 6.97, 14.99], [7.2, 8.77, 15.61], [9.64, 2.6, 15.64], [7.2, 6.39, 16.93], [7.23, 3.25, 17.16], [9.6, 8.2, 17.44], [9.64, 5.03, 17.6], [9.6, 2.56, 18.73], [7.18, 8.9, 18.8], [7.21, 4.5, 19.46], [7.2, 1.21, 19.4], [9.61, 8.31, 20.67], [9.62, 5.1, 20.71], [9.61, 0.6, 21.24], [7.2, 6.95, 21.35], [7.21, 4.5, 22.5], [7.2, 1.32, 22.63], [9.61, 6.31, 23.1], [9.61, 3.12, 23.18], [7.2, 6.95, 24.43], [9.6, 0.74, 24.46], [5.98, 8.57, 3.78], [3.58, 8.56, 3.79], [1.17, 2.84, 5.74], [3.56, 2.83, 5.74], [3.53, 6.63, 7.6], [5.94, 6.64, 7.58], [3.52, 0.91, 9.55], [1.14, 0.92, 9.52], [3.45, 4.74, 11.44], [6.03, 8.3, 13.38], [3.57, 8.42, 13.39], [1.22, 4.76, 15.25], [3.63, 4.74, 15.34], [1.2, 0.95, 17.17], [3.59, 0.93, 17.18], [6.0, 6.68, 19.11], [3.6, 6.67, 19.1], [3.6, 2.85, 20.97], [1.21, 2.85, 20.96], [3.61, 8.57, 22.92], [6.0, 8.57, 22.92], [10.78, 8.57, 3.79], [8.38, 8.56, 3.78], [5.96, 2.82, 5.73], [8.36, 2.81, 5.72], [8.35, 6.66, 7.56], [10.74, 6.64, 7.6], [8.33, 0.88, 9.54], [5.94, 0.92, 9.62], [8.37, 4.71, 11.36], [5.98, 4.73, 11.3], [10.78, 8.46, 13.34], [8.38, 8.49, 13.36], [8.42, 4.89, 15.48], [6.01, 0.93, 17.14], [8.39, 0.93, 17.12], [10.8, 6.68, 19.09], [8.41, 6.7, 19.14], [8.41, 2.84, 20.97], [6.0, 2.84, 20.96], [8.41, 8.57, 22.93], [10.8, 8.57, 22.92], [-2.55, 2.32, 12.22]]}, "notes_on_the_results": {"doubts": ["For Ti in place of Cu, with one Cu vacancy, at the boundary: its lowest form has an atom on another element's site, and might come apart. Such forms weren't sought systematically, so other cells may have one that was missed. In r²SCAN, at the relaxations' settings, it lies 0.34 eV under the lowest relaxed form with none, from which its barriers would be that much lower. The relaxed hops of its routes don't pass that form, so its barriers assume equilibrium between the forms, and leaving it may take more.", "For Ti in place of Cu, with one Cu vacancy, at the boundary: its route along [001] passes a form with an atom on another element's site, and such routes weren't sought systematically.", "For Ti in place of Cu, with one Cu vacancy, at the boundary: its route along [1-30] passes a form with an atom on another element's site, and such routes weren't sought systematically.", "For Ti in place of Cu, with one Cu vacancy, in the perfect crystal: its lowest form has an atom on another element's site, and might come apart. Such forms weren't sought systematically, so other cells may have one that was missed. In r²SCAN, at the relaxations' settings, it lies 0.99 eV under the lowest relaxed form with none, from which its barriers would be that much lower. The relaxed hops of its routes don't pass that form, so its barriers assume equilibrium between the forms, and leaving it may take more.", "For Ti in place of Cu, with one Cu vacancy, in the perfect crystal: its route in any direction passes a form with an atom on another element's site, and such routes weren't sought systematically."]}, "run_times": ["search for forms and paths on the learned potential PET-MAD (167 atoms): 13,515 s on 16 vCPUs (AMD EPYC).", "r²SCAN relaxations of forms, paths and saddles in the DFT code, 32 runs (167 atoms): 18 to 256 s each on one H100.", "force constants on the learned potential PET-MAD, from which DFT's optimiser starts, 26 runs (167 atoms): 45 to 325 s each on 8 vCPUs (AMD EPYC, Intel Xeon).", "search for forms and paths on the learned potential PET-MAD, 15 runs (95 to 167 atoms): 3 to 2,465 s each on 8 vCPUs (AMD EPYC, Intel Xeon).", "r²SCAN single point, with a search for lower electronic states, in the DFT code, 17 runs (95 to 168 atoms): 20 to 49 s each on one H100.", "PBEsol stresses of the perfect crystal, for its lattice, in the DFT code (6 atoms): 51 s on 16 vCPUs (AMD EPYC).", "PBEsol single point, with a search for lower electronic states, in the DFT code, 9 runs (95 to 168 atoms): 16 to 34 s each on one H100.", "RPBE stresses of the perfect crystal, for its lattice, in the DFT code (6 atoms): 49 s on 16 vCPUs (AMD EPYC).", "RPBE single point, with a search for lower electronic states, in the DFT code, 9 runs (95 to 168 atoms): 15 to 30 s each on one H100.", "r²SCAN relaxations of forms, paths and saddles in the DFT code, 9 runs (95 atoms): 286 to 2,539 s each on 8 vCPUs (AMD EPYC, AMD EPYC 9755, Intel Xeon, Intel Xeon 6975P-C).", "r²SCAN single point, with a search for lower electronic states, in the DFT code (96 atoms): 247 s on 8 vCPUs (AMD EPYC).", "PBEsol single point, with a search for lower electronic states, in the DFT code (96 atoms): 120 s on 8 vCPUs (AMD EPYC).", "RPBE single point, with a search for lower electronic states, in the DFT code (96 atoms): 129 s on 8 vCPUs (AMD EPYC)."]}